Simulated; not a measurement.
{"material": "amorphous SiO₂/largely crystalline HfO₂ with an oxide layer of P", "family": "dipole layers between amorphous silica and largely crystalline hafnia", "design": {"dopant": "P", "codopant": null, "share": 50}, "added_cations_1e14_per_cm2": {"P": 7.26}, "method": "Learned potentials made this structure. NEP89 quenched the two films, and PET-MAD relaxed them, and then, with every mass set to 25 u, melted the middle of the stack at 5000 K, held it at 3200 K for 4.5 ps, cooled it to 1400 K in 9 ps and then to 100 K, and relaxed it. r²SCAN at 500 eV (PAW, Γ point, dipole correction) then relaxed it for up to 12 steps, towards 0.12 eV/Å. Atoms tagged 0 stayed where the potentials put them, and those tagged 2 moved as one body. The undoped stacks' and crystalline oxides' values were calculated beforehand in the DFT code, with the same PAW files. A threshold shift is the vacuum step of a blank, which is the same stack with a layer of HfO₂, less this stack's. In trials with P alone, no chain of bonds joined the silica to the hafnia in 3 of 16 cells. The shift of such a cell is that of two separate faces with the oxide between them, and not of a bonded gate stack.", "check_against_measurements": "This method missed its check: for six elements, differences between mean shifts were 0.32 V off, where 0.25 was allowed and predicting no change gives 0.44. That supports a large change's direction, and not its size. The other quantities are unchecked. No measured shift was compared for P.", "limits": "There is no silicon channel, gate metal or fixed charge, and the layer was put at the interface by hand. The potentials have no explicit long-range electrostatics. PET-MAD's energies favour large dipoles more than r²SCAN's do, so it probably exaggerates differences between layers. The slab's free faces can set its gap. The melt's height is fixed by an assumed volume for each oxide, which the added thickness mostly repeats.", "note": "This is one small glass. Its step scatters from glass to glass by 0.6 to 1.2 V, depending on the layer, so only the mean of many is a prediction. A state's shares are as the DFT code divides it among the atoms, and another division would give other shares.", "zero_of_the_shifts": "The blank only adds HfO₂ to HfO₂, which should shift nothing, yet its vacuum step lies 0.26 ± 0.05 V from that of the stack with no layer, for an unknown cause. So the zero of these shifts is unsure by about that much, and those from the blank were mostly more negative than the measured ones.", "threshold_shift_of_all_cells_V": {"mean": -0.386, "standard_error": 0.126, "cells": 123, "mean_from_the_stack_with_no_layer": -0.117}, "r2SCAN": {"vacuum_step_hafnia_less_silica_eV": 0.277, "slab_gap_eV": 3.842, "highest_filled_state_shares": {"O": 0.96, "Si": 0.0, "Hf": 0.04, "P": 0.0}, "lowest_empty_state_shares": {"O": 0.72, "Si": 0.24, "Hf": 0.02, "P": 0.02}, "threshold_shift_V": -2.135, "largest_force_left_eV_per_angstrom": 0.311, "dopants": {"P": {"effective_coordination_number": 3.87, "oxygen_bond_angstrom": 1.534, "share_of_its_oxygens_on_Si": 0.18, "share_of_its_oxygens_on_Hf": 0.61}}, "Si_O_Si_bridges": 44, "oxygens_on_one_Si": 8, "O_O_bonds": 0}, "structure_from_the_learned_potentials": {"cell_angstrom": [10.5, 10.5, 31.0], "elements": "O O Si O Si O O O O O Si Si O O O O O O O Si O O Si O O O O O Si O O O O Si O Si O Si O O Si O O O Si O O O Si O Si Si Si Si Si O O O O O O O O O Si Si Si Si O Si O Si Hf O O O Hf Hf O O O O O O Hf Hf O O O O O O O O O O O O O O O Hf Hf O O Hf Hf O O Hf Hf O O O Hf O O Hf Hf Hf O Hf O O O O O Hf O O Hf Hf O Hf O O O O Hf Hf O O Hf Hf O P P O O O O O O O O P P P P O P O O O O O O O O O O P", "tags": "0001001101111000001110110011010100000101011001001011111111001111100000001122122121212221211112212222221121111222212211221121211222112111121211121111111111111111111111111111", "positions_angstrom": [[3.497, 2.172, 6.573], [4.709, 10.22, 8.9], [0.591, 2.062, 8.935], [7.373, 2.519, 9.393], [2.102, 1.363, 6.583], [1.678, 7.81, 5.476], [0.71, 1.882, 10.518], [4.23, 6.256, 15.477], [9.574, 1.588, 8.592], [8.345, 0.482, 10.89], [7.202, 3.999, 9.911], [9.888, 4.959, 11.425], [6.088, 4.063, 11.082], [1.025, 2.388, 5.918], [9.637, 4.157, 6.666], [4.038, 8.484, 6.128], [7.383, 0.137, 8.542], [5.687, 0.768, 6.733], [4.318, 6.022, 10.913], [4.225, 3.707, 14.334], [0.036, 6.012, 10.391], [10.448, 8.305, 9.208], [4.718, 1.063, 9.904], [8.65, 4.33, 10.552], [1.365, 6.654, 7.856], [8.922, 6.267, 8.287], [5.882, 1.078, 11.058], [4.494, 8.63, 10.908], [2.509, 8.99, 6.234], [4.575, 7.969, 13.319], [2.26, 10.498, 5.708], [3.451, 1.4, 10.858], [4.19, 7.248, 8.504], [8.236, 1.189, 9.41], [9.948, 6.637, 5.941], [6.011, 10.142, 7.875], [7.526, 5.428, 6.246], [3.863, 7.334, 10.089], [5.747, 3.474, 6.648], [6.545, 6.363, 12.32], [4.978, 2.168, 7.188], [8.401, 7.456, 10.758], [7.252, 3.793, 16.821], [4.911, 2.234, 8.831], [9.001, 5.64, 6.795], [9.821, 4.114, 16.481], [5.216, 6.1, 6.608], [1.629, 1.094, 8.132], [0.591, 2.335, 12.058], [0.963, 3.523, 8.295], [5.41, 5.28, 11.862], [9.523, 7.023, 9.609], [7.083, 0.399, 11.916], [3.37, 1.342, 12.486], [8.114, 6.942, 12.306], [2.301, 7.692, 10.13], [4.923, 4.756, 13.289], [1.844, 1.672, 12.839], [6.573, 4.87, 8.701], [2.074, 9.091, 7.786], [7.548, 0.863, 13.375], [4.202, 2.299, 13.496], [9.789, 1.843, 12.82], [3.891, 10.283, 12.784], [8.908, 1.449, 14.113], [6.244, 4.941, 7.094], [4.938, 7.596, 7.136], [1.471, 7.997, 8.781], [6.199, 8.6, 7.408], [1.042, 6.544, 6.257], [1.518, 5.007, 5.973], [0.704, 3.779, 6.693], [8.521, 6.537, 20.017], [2.679, 9.805, 19.155], [6.348, 6.525, 23.709], [9.848, 4.002, 23.52], [2.706, 5.646, 21.081], [8.098, 5.41, 24.002], [8.094, 9.289, 25.455], [5.955, 4.018, 18.864], [6.348, 4.0, 23.518], [9.428, 4.86, 19.679], [2.848, 6.524, 23.711], [4.136, 6.111, 18.17], [4.598, 5.41, 24.001], [1.096, 0.162, 23.987], [8.101, 6.85, 25.522], [3.092, 3.835, 19.992], [9.847, 1.281, 23.701], [3.984, 9.458, 17.008], [8.145, 0.106, 21.895], [0.973, 5.131, 21.852], [8.105, 5.382, 21.876], [4.595, 9.29, 25.459], [4.598, 6.849, 25.524], [5.043, 2.683, 21.051], [6.345, 9.253, 23.506], [4.596, 4.036, 25.47], [9.848, 6.527, 23.7], [4.596, 1.594, 25.516], [9.848, 9.256, 23.504], [6.349, 7.999, 25.092], [5.595, 5.083, 17.064], [4.778, 10.478, 21.801], [2.848, 9.25, 23.505], [6.571, 1.198, 21.351], [9.631, 3.943, 21.393], [8.281, 7.302, 18.044], [1.905, 6.837, 14.474], [1.097, 5.41, 24.0], [9.848, 7.998, 25.086], [1.098, 4.036, 25.472], [1.097, 1.593, 25.518], [2.746, 4.412, 14.565], [2.848, 7.999, 25.092], [2.847, 1.277, 23.7], [6.856, 0.988, 19.446], [3.051, 9.528, 21.366], [9.848, 2.743, 25.099], [6.347, 2.742, 25.098], [2.906, 1.447, 20.64], [10.107, 0.449, 17.17], [8.096, 4.036, 25.474], [10.418, 2.232, 20.931], [2.846, 4.0, 23.516], [10.264, 10.24, 19.303], [8.453, 9.707, 17.356], [4.596, 0.161, 23.986], [1.093, 6.849, 25.522], [6.347, 1.277, 23.703], [6.194, 7.308, 14.517], [9.682, 9.498, 21.165], [8.097, 1.594, 25.52], [1.04, 1.216, 19.811], [1.126, 10.23, 21.636], [4.562, 5.319, 21.847], [3.011, 7.643, 21.032], [1.096, 9.288, 25.458], [6.364, 2.19, 18.058], [8.097, 0.164, 23.986], [6.203, 8.892, 17.978], [1.829, 5.931, 19.174], [6.284, 4.583, 21.059], [2.847, 2.743, 25.096], [8.36, 2.786, 14.878], [8.648, 3.266, 16.373], [2.738, 5.883, 15.183], [9.172, 5.766, 12.631], [2.165, 5.549, 16.692], [4.914, 3.644, 15.784], [9.723, 0.576, 15.171], [7.925, 7.843, 13.618], [7.942, 8.933, 19.803], [8.564, 1.943, 17.267], [0.78, 1.792, 17.985], [5.531, 9.686, 16.804], [2.575, 9.321, 17.729], [7.823, 8.721, 18.306], [2.644, 6.282, 17.984], [9.847, 7.62, 21.042], [3.852, 2.525, 20.064], [5.891, 9.037, 15.49], [1.509, 9.939, 16.89], [6.59, 6.224, 20.029], [0.501, 3.954, 11.991], [7.648, 2.931, 21.299], [6.729, 6.273, 16.017], [5.801, 0.652, 16.76], [2.308, 7.791, 17.64], [6.278, 9.484, 12.3], [4.345, 1.999, 18.707], [4.776, 9.088, 12.353]]}, "structure_after_r2SCAN": {"cell_angstrom": [10.5, 10.5, 31.0], "elements": "O O Si O Si O O O O O Si Si O O O O O O O Si O O Si O O O O O Si O O O O Si O Si O Si O O Si O O O Si O O O Si O Si Si Si Si Si O O O O O O O O O Si Si Si Si O Si O Si Hf O O O Hf Hf O O O O O O Hf Hf O O O O O O O O O O O O O O O Hf Hf O O Hf Hf O O Hf Hf O O O Hf O O Hf Hf Hf O Hf O O O O O Hf O O Hf Hf O Hf O O O O Hf Hf O O Hf Hf O P P O O O O O O O O P P P P O P O O O O O O O O O O P", "tags": "0001001101111000001110110011010100000101011001001011111111001111100000001122122121212221211112212222221121111222212211221121211222112111121211121111111111111111111111111111", "positions_angstrom": [[3.497, 2.172, 6.573], [4.709, 10.22, 8.9], [0.591, 2.062, 8.935], [7.387, 2.524, 9.358], [2.102, 1.363, 6.583], [1.678, 7.81, 5.476], [0.701, 1.894, 10.512], [4.178, 6.251, 15.329], [9.574, 1.588, 8.592], [8.308, 0.463, 10.88], [7.206, 3.989, 9.911], [9.913, 4.974, 11.409], [6.052, 3.991, 11.041], [1.025, 2.388, 5.918], [9.637, 4.157, 6.666], [4.038, 8.484, 6.128], [7.383, 0.137, 8.542], [5.687, 0.768, 6.733], [4.29, 5.97, 10.922], [4.347, 3.611, 14.357], [0.038, 6.0, 10.338], [10.448, 8.305, 9.208], [4.669, 1.061, 9.884], [8.644, 4.329, 10.567], [1.365, 6.654, 7.856], [8.922, 6.267, 8.287], [5.833, 1.084, 11.006], [4.522, 8.618, 10.828], [2.509, 8.99, 6.234], [4.51, 7.89, 13.169], [2.26, 10.498, 5.708], [3.393, 1.383, 10.822], [4.19, 7.248, 8.504], [8.236, 1.189, 9.41], [9.948, 6.637, 5.941], [6.011, 10.142, 7.875], [7.526, 5.428, 6.246], [3.858, 7.294, 10.094], [5.747, 3.474, 6.648], [6.572, 6.316, 12.161], [4.978, 2.168, 7.188], [8.417, 7.482, 10.737], [7.223, 4.04, 16.865], [4.911, 2.234, 8.831], [9.001, 5.64, 6.795], [9.773, 4.171, 16.331], [5.216, 6.1, 6.608], [1.629, 1.094, 8.132], [0.579, 2.398, 12.039], [0.963, 3.523, 8.295], [5.42, 5.221, 11.84], [9.523, 7.03, 9.603], [7.015, 0.423, 11.874], [3.327, 1.318, 12.458], [8.113, 6.941, 12.274], [2.298, 7.664, 10.122], [5.099, 4.722, 13.342], [1.794, 1.66, 12.822], [6.573, 4.87, 8.701], [2.074, 9.091, 7.786], [7.394, 1.073, 13.268], [4.231, 2.264, 13.4], [9.665, 2.094, 12.702], [3.833, 10.24, 12.712], [8.741, 1.694, 13.969], [6.244, 4.941, 7.094], [4.938, 7.596, 7.136], [1.471, 7.997, 8.781], [6.199, 8.6, 7.408], [1.042, 6.544, 6.257], [1.518, 5.007, 5.973], [0.704, 3.779, 6.693], [8.434, 6.543, 19.552], [2.441, 9.853, 18.747], [6.122, 6.591, 23.243], [9.622, 4.068, 23.053], [2.475, 5.654, 20.687], [7.872, 5.475, 23.535], [7.867, 9.354, 24.989], [5.615, 3.864, 18.696], [6.122, 4.066, 23.051], [9.294, 4.878, 19.244], [2.621, 6.59, 23.244], [3.829, 6.256, 18.014], [4.371, 5.476, 23.535], [0.87, 0.228, 23.521], [7.875, 6.916, 25.055], [2.855, 3.837, 19.664], [9.621, 1.347, 23.235], [3.728, 9.272, 16.644], [7.957, 0.2, 21.443], [0.72, 5.18, 21.418], [7.81, 5.508, 21.331], [4.369, 9.355, 24.993], [4.371, 6.915, 25.058], [4.797, 2.668, 20.751], [6.118, 9.319, 23.039], [4.37, 4.102, 25.004], [9.622, 6.593, 23.233], [4.369, 1.66, 25.05], [9.622, 9.322, 23.037], [6.122, 8.065, 24.625], [5.667, 5.445, 17.413], [4.586, 10.46, 21.307], [2.621, 9.316, 23.039], [6.33, 1.15, 20.834], [9.392, 3.939, 20.97], [8.27, 7.535, 17.709], [1.941, 6.655, 14.064], [0.87, 5.476, 23.534], [9.622, 8.063, 24.62], [0.872, 4.102, 25.006], [0.871, 1.659, 25.052], [2.854, 4.302, 14.448], [2.621, 8.065, 24.626], [2.62, 1.342, 23.233], [6.498, 1.07, 18.929], [2.84, 9.533, 20.928], [9.621, 2.809, 24.633], [6.121, 2.808, 24.631], [2.69, 1.456, 20.327], [9.872, 0.519, 16.886], [7.87, 4.101, 25.007], [10.246, 2.283, 20.542], [2.619, 4.066, 23.05], [10.039, 10.295, 18.93], [8.105, 9.913, 17.069], [4.369, 0.226, 23.519], [0.866, 6.914, 25.055], [6.121, 1.343, 23.237], [6.085, 7.142, 14.403], [9.475, 9.528, 20.782], [7.871, 1.66, 25.053], [0.864, 1.241, 19.444], [0.906, 10.259, 21.211], [4.402, 5.399, 21.363], [2.788, 7.655, 20.574], [0.87, 9.354, 24.992], [5.999, 2.274, 17.491], [7.871, 0.229, 23.52], [5.956, 8.863, 17.675], [1.489, 5.879, 18.822], [6.068, 4.519, 20.658], [2.621, 2.808, 24.629], [8.161, 3.015, 14.745], [8.523, 3.429, 16.27], [2.743, 5.81, 14.933], [9.203, 5.792, 12.603], [2.027, 5.549, 16.383], [4.994, 3.455, 15.804], [9.562, 0.719, 14.909], [7.837, 7.811, 13.573], [7.627, 9.03, 19.517], [8.359, 2.025, 16.997], [0.58, 1.841, 17.635], [5.265, 9.614, 16.474], [2.3, 9.308, 17.344], [7.589, 8.861, 18.012], [2.348, 6.311, 17.694], [9.709, 7.657, 20.531], [3.624, 2.529, 19.722], [5.718, 8.956, 15.201], [1.271, 9.96, 16.489], [6.429, 6.101, 19.14], [0.601, 4.019, 11.922], [7.441, 2.957, 20.881], [6.683, 6.379, 15.99], [5.427, 0.589, 16.384], [1.917, 7.795, 17.349], [6.239, 9.508, 12.283], [4.036, 1.992, 18.351], [4.749, 9.06, 12.293]]}, "run_times": ["melt and quench of 2 cells with the learned potential PET-MAD, 64 runs (172 atoms): 2,562 to 6,478 s each on 4 vCPUs (AMD EPYC, Intel Xeon).", "r²SCAN relaxation, 127 runs (172 atoms): 106 to 929 s each on 16 vCPUs (AMD EPYC, Intel Xeon).", "HSE06 single point, 4 runs (172 atoms): 365 to 768 s each on 16 vCPUs (AMD EPYC, Intel Xeon)."]}